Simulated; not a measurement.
{"property": "binding energies and charge levels of a defect pair", "host": "silicon", "formula": "Si", "space_group": "Fd-3m", "defect": "In on a site of Si next to an interstitial Si", "symbol": "In_Si–Si_i", "method": "The defects' values and the gaps are calculated by DFT, and not measured. The main ones are the hybrid HSE06's, with r²SCAN's beside them where those were obtained. The program is the DFT code, a plane-wave PAW code, at 420 eV, with one mean-value k-point in each supercell. In every functional the cell is held at r²SCAN's lattice, and the host's sites and the distances between them are r²SCAN's. At each charge r²SCAN relaxed many starts in the small cell (sites, bonds made or broken, spins and random moves), and the best of those in the main cell. HSE06 then relaxed the best few at the charges that might be stable, with further starts where a carrier might settle on one atom. In the main cell the lowest states' energies add r²SCAN's change from that k-point to a 2×2×2 mesh. Charged cells have Kumagai and Oba's correction (Phys. Rev. B 89, 195205), by our own code, with the static permittivity. Band edges are the perfect crystal's in the same functional, a hybrid's from a coarse mesh plus r²SCAN's change to a fine one, and they aren't shifted to the measured gap. As a check of the size, r²SCAN's lowest structures were relaxed again in the large cell. There is no spin–orbit coupling, dispersion term or vibrational energy. Each run's spin is collinear and fixed. Open shells with no net spin were tried only on dangling bonds in a covalent crystal, or where some moments had turned over by themselves. Holes on separate anions were mostly tried only with parallel spins, so their net spin is undecided.", "known_error": "Against 60 measured levels of pairs, most of them in Si and none a deep one in an oxide, this method's HSE06 missed by 0.09 eV on average and by at most 0.42, so close levels or spins may be in the wrong order, and 14 of the 60 came out metastable or at or beyond a band's edge. Against 18 measured binding energies HSE06 missed by 0.21 eV on average and by at most 0.74, nearly always binding too strongly. Other functionals' values weren't checked against measurements. Levels in wide-gap oxides and nitrides are probably less sure, since they move with the share of exact exchange. The large cell moved about 95% of r²SCAN's levels and bindings by 0.09 eV or less, though it tends to move a layered host's further. Searching 61 defects again, with three times the random moves, found a lower state in HSE06 for 5 of them, by 0.2 to 0.5 eV, and at 7 of 183 stable charges.", "definitions": "The two parts are nearest neighbours of their kinds of site, and an interstitial lies beside its partner or on an atom beside it. A binding energy is the separate parts' energy less the pair's, so it's positive where they attract. At a fixed charge the parts share it in the cheapest way that their counted states allow, which may leave a hole (h⁺) or an electron (e⁻) to the crystal. At a given Fermi level each has its own stable charge, and electrons come and go at that level. A neutral defect is the lowest of its neutral state and its charged ones with their carriers given to the crystal, at the band's edge or self-trapped. Each charge has the lowest sites, shape and spin that were found for it, so a level may join states on unlike sites. Levels are thermodynamic. Stable charges, structures and unlabelled values are HSE06's. A level at or just beyond an edge is of a localised state, and may lie inside the real gap, above all where HSE06's is too narrow. Another functional's values are for the same charges, from its own valence band, and may lie outside its own gap. They're left out where no such state was obtained in it, or its lowest isn't counted. A state isn't counted if a carrier has over 30% of its weight spread on the far half of the atoms, so shallow, hydrogen-like levels are missing, and such a donor or acceptor shows as charged across the gap. Nor is one in which the host breaks down at an extreme charge, by joining its anions with more holes than the parts bring or by further atoms leaving their sites, though most that have a milder charge's shape do count, as do most pairs with v_O at +2. Such states weren't searched in full. A state's energy is its cell's less the perfect cell's, with its electrons exchanged at the valence band's top and no reservoir for its atoms. Its nearest atoms are in Å from its middle. An atom's moment is the spin in its share of the cell, which can be a neighbour's dangling bond's. A small v is a vacancy.", "notes_with_values_in_HSE06_unless_they_name_another_method": [], "band_gap_eV": {"HSE06": 1.14, "r2SCAN": 0.77}, "binding_energies": {"at_fixed_charge": [{"reaction": "In_Si(-1) + Si_i(+2) → In_Si–Si_i(+1)", "binding_eV": {"HSE06": 1.42, "r2SCAN": 1.3, "r2SCAN_in_the_large_cell": 1.31}}, {"reaction": "In_Si(-1) + Si_i(+1) → In_Si–Si_i(0)", "binding_eV": {"HSE06": 0.98, "r2SCAN": 0.92, "r2SCAN_in_the_large_cell": 0.94}}], "by_fermi_level_in_HSE06": [{"fermi_level": "the valence band's top", "reaction": "In_Si(0) + Si_i(+2) + e⁻ → In_Si–Si_i(+1)", "binding_eV": {"HSE06": 1.28}}, {"fermi_level": "mid-gap", "reaction": "In_Si(-1) + Si_i(+2) → In_Si–Si_i(+1)", "binding_eV": {"HSE06": 1.42}}, {"fermi_level": "the conduction band's bottom", "reaction": "In_Si(-1) + Si_i(-1) → In_Si–Si_i(0) + 2 e⁻", "binding_eV": {"HSE06": 0.41}}], "between_neutral_defects_in_HSE06": {"binding_eV": {"HSE06": 1.46}, "with_their_carriers_in_the_crystal": []}}, "stable_charges_in_HSE06": [1, 0], "charge_transition_levels": [{"transition": "(+1/0)", "above_valence_band_eV": {"HSE06": 1.13, "r2SCAN": 0.8, "r2SCAN_in_the_large_cell": 0.8}, "below_conduction_band_in_HSE06_eV": 0.01}], "levels_at_or_just_beyond_an_edge_in_HSE06": [{"transition": "(0/-1)", "above_valence_band_eV": {"HSE06": 1.2, "r2SCAN": 0.88, "r2SCAN_in_the_large_cell": 0.86}, "below_conduction_band_in_HSE06_eV": -0.06}], "parts_alone": {"In_Si": {"stable_charges_in_HSE06": [0, -1], "charge_transition_levels": [{"transition": "(0/-1)", "above_valence_band_eV": {"HSE06": 0.14}, "below_conduction_band_in_HSE06_eV": 1.01}]}, "Si_i": {"stable_charges_in_HSE06": [2, 0, -1], "charge_transition_levels": [{"transition": "(+2/0)", "above_valence_band_eV": {"HSE06": 0.66, "r2SCAN": 0.44, "r2SCAN_in_the_large_cell": 0.44}, "below_conduction_band_in_HSE06_eV": 0.49}, {"transition": "(0/-1)", "above_valence_band_eV": {"HSE06": 1.1, "r2SCAN": 0.83, "r2SCAN_in_the_large_cell": 0.8}, "below_conduction_band_in_HSE06_eV": 0.04}], "levels_of_metastable_charges_between": [{"transition": "(+2/+1)", "above_valence_band_eV": {"HSE06": 0.69, "r2SCAN": 0.42, "r2SCAN_in_the_large_cell": 0.42}, "below_conduction_band_in_HSE06_eV": 0.45}, {"transition": "(+1/0)", "above_valence_band_eV": {"HSE06": 0.62, "r2SCAN": 0.46, "r2SCAN_in_the_large_cell": 0.45}, "below_conduction_band_in_HSE06_eV": 0.53}]}}, "states": [{"method": "HSE06, with r²SCAN's change to the finer mesh in its energy", "charge": 3, "stable_for_fermi_levels_eV": null, "net_spin_μB": 0, "structure": "One In lies between the sites, with 10 Si at 2.55 to 2.83 Å.", "energy_eV": {"HSE06": -5597.6}, "of_which_Kumagai_Oba_correction_eV": 1.163}, {"method": "HSE06, with r²SCAN's change to the finer mesh in its energy", "charge": 2, "stable_for_fermi_levels_eV": null, "net_spin_μB": 1, "structure": "One In lies between the sites, with 10 Si at 2.56 to 2.82 Å. Its largest moments, in μB, are 0.19 on In.", "energy_eV": {"HSE06": -5597.889}, "of_which_Kumagai_Oba_correction_eV": 0.582}, {"method": "HSE06, with r²SCAN's change to the finer mesh in its energy", "charge": 1, "stable_for_fermi_levels_eV": [0.0, 1.13], "net_spin_μB": 0, "structure": "One In lies 0.52 Å from a 4-fold site of Si, with 5 Si at 2.42 to 2.73 Å. One Si lies between the sites, with 1 In at 2.48 Å and 9 Si at 2.58 to 3.02 Å. Those two atoms are 2.48 Å apart.", "energy_eV": {"HSE06": -5598.288}, "of_which_Kumagai_Oba_correction_eV": 0.191, "nearest_atoms": ["In -0.72 -0.72 0.72", "Si 0.72 0.72 -0.72", "Si -2.12 -2.12 2.11", "Si 1.05 1.05 1.82", "Si 1.05 -1.82 -1.05", "Si -1.82 1.05 -1.05", "Si 2.40 -0.42 -2.41", "Si -0.42 2.40 -2.41", "Si 2.40 2.40 0.41", "Si 0.96 3.71 -0.96", "Si 3.71 0.96 -0.96", "Si 0.96 0.96 -3.72"], "next_state_found": {"method": "HSE06, with r²SCAN's change to the finer mesh in its energy", "higher_by_eV": {"HSE06": 0.18}, "net_spin_μB": 0, "structure": "One Si lies between the sites, with 9 Si at 2.38 to 3.05 Å and 1 In at 2.69 Å. One In lies on a 4-fold site of Si, with 5 Si at 2.49 to 2.72 Å. Those two atoms are 2.69 Å apart."}}, {"method": "HSE06, with r²SCAN's change to the finer mesh in its energy", "charge": 0, "stable_for_fermi_levels_eV": [1.13, 1.14], "net_spin_μB": 1, "structure": "One In lies 0.49 Å from a 4-fold site of Si, with 5 Si at 2.43 to 2.78 Å. One Si lies between the sites, with 9 Si at 2.46 to 3.11 Å and 1 In at 2.51 Å. Those two atoms are 2.51 Å apart. Its largest moments, in μB, are 0.18 on Si.", "energy_eV": {"HSE06": -5597.159}, "of_which_Kumagai_Oba_correction_eV": 0, "nearest_atoms": ["In -0.61 -0.61 0.91", "Si 0.61 0.61 -0.91", "Si -2.09 -2.09 2.15", "Si 1.03 -1.82 -0.98", "Si -1.82 1.03 -0.98", "Si 2.45 -0.45 -2.34", "Si -0.45 2.45 -2.34", "Si 1.06 1.06 1.96", "Si 0.95 0.94 -3.59", "Si 2.34 2.33 0.46", "Si 3.71 0.94 -0.88", "Si 0.94 3.71 -0.88"]}, {"method": "HSE06, with r²SCAN's change to the finer mesh in its energy", "charge": -1, "stable_for_fermi_levels_eV": null, "net_spin_μB": 0, "structure": "One In lies 0.46 Å from a 4-fold site of Si, with 5 Si at 2.44 to 2.81 Å. One Si lies between the sites, with 5 Si at 2.37 to 2.52 Å and 1 In at 2.54 Å. Those two atoms are 2.54 Å apart.", "energy_eV": {"HSE06": -5595.956}, "of_which_Kumagai_Oba_correction_eV": 0.001}, {"method": "HSE06", "charge": -2, "stable_for_fermi_levels_eV": null, "net_spin_μB": 1, "structure": "One Si lies between the sites, with 5 Si at 2.27 to 2.80 Å. One Si lies between the sites, with 5 Si at 2.30 to 2.90 Å and 1 In at 2.89 Å. One In lies on a 4-fold site of Si, with 5 Si at 2.53 to 2.89 Å. A 4-fold site of Si is empty, 1.35 Å from the Si, 1.38 Å from the Si and 3.89 Å from the In. No atom near it has a moment of 0.1 μB.", "energy_eV": {"HSE06": -5594.413}, "of_which_Kumagai_Oba_correction_eV": 0.186}], "search": {"charges_tried": [-3, -2, -1, 0, 1, 2, 3, 4, 5], "r2SCAN_relaxations_in_the_small_cell": 471, "r2SCAN_relaxations_in_the_main_cell": 32, "HSE06_relaxations": 13}, "host_crystal": {"lattice": "relaxed in r²SCAN", "primitive_cell_Å": ["0.0000 2.7221 -2.7221", "-2.7221 -2.7221 0.0000", "0.0000 2.7221 2.7221"], "atoms_Å": ["Si -2.0415 0.6805 -2.0416", "Si -0.6805 2.0416 2.0416"], "static_permittivity_in_r2SCAN_xx_yy_zz": [11.7, 11.7, 11.7], "supercells": {"small": {"atoms": 64, "nearest_image_Å": 10.9}, "main": {"atoms": 216, "nearest_image_Å": 16.3, "matrix": [[-3, -6, -3], [-3, 0, 3], [-3, 0, -3]], "k_point": [0.23, -0.23, -0.25]}, "large": {"atoms": 512, "nearest_image_Å": 21.8}}}, "run_times": ["search of many r²SCAN relaxations, four at a time, in the small cell, 14 runs (64 to 65 atoms): 280 to 1,497 s each on 16 vCPUs (AMD EPYC, Intel Xeon).", "r²SCAN relaxation, in the main cell, 33 runs: 70 to 426 s each on 8 vCPUs (AMD EPYC, Intel Xeon).", "HSE06 band edges, in the primitive cell (2 atoms): 7 s on 32 vCPUs (AMD EPYC).", "r²SCAN band edges, in the primitive cell, 2 runs (2 atoms): 6 to 14 s each on 32 vCPUs (AMD EPYC).", "HSE06 relaxation, in the main cell, 14 runs: 7 to 19 s each on one H100.", "r²SCAN single point, in the main cell on 2×2×2 k-points, 23 runs: 87 to 386 s each on 16 vCPUs (AMD EPYC, Intel Xeon).", "r²SCAN single point, in the main cell, 10 runs: 55 to 145 s each on 8 vCPUs (AMD EPYC, Intel Xeon).", "r²SCAN relaxation, in the large cell: 113 s on 32 vCPUs (AMD EPYC).", "r²SCAN relaxation, in the large cell, 3 runs: 8 to 21 s each on one H100."]}